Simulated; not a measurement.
{"step": "H2O2* → OOH* + H*", "face": "Co(0001)", "about": "Part of a network of reactions for the thermal atomic layer deposition of Co on itself. The slab was cut from the crystal at rev-vdW-DF2's lattice (a = 2.478, c = 4.003 Å), and is 6.0 Å thick, with its lowest 50% of atoms held. It's a magnet in rev-vdW-DF2, with up to 1.7 μB on an atom, and the learned potentials that proposed its structures take no spin. In rev-vdW-DF2's tests of this slab with Cl, CO and an adatom, a finer k-mesh than the energies' moved an energy of adsorption by up to 0.02 eV (1.2%), a wider cell (where the site was the same) by 0.01 eV (0.7%), and more held layers by 0.02 eV (0.9%), where the percentages are of those energies' mean size. r²SCAN+rVV10 makes the clean slab a stronger magnet than rev-vdW-DF2 does (1.80 μB an atom against 1.67), and can stand apart on it: counted from CH₄ and H₂, it puts a C atom 0.67 eV higher, against at most 0.13 on the pure metals without spin.", "method": "Plane-wave PAW DFT in our DFT code. rev-vdW-DF2 made the structures and vibrations, from starts that learned potentials proposed, and r²SCAN+rVV10, optB88-vdW and RPBE are single points on those structures. optB88-vdW is close kin to rev-vdW-DF2, so their agreement shows little, and RPBE has no dispersion, so it binds large fragments too weakly. A star marks what is adsorbed. Each fragment is alone in its cell on a clean face, where a film that grows is crowded and rough. Energies are electronic, with no zero-point energy unless they say so. The slab is Co64, with its lowest 32 atoms held, in a cell of 0.85 nm² by 22.5 Å, with a dipole correction. Its k-mesh is 2×2 shifted for structures and 3×3 shifted for energies, which are extrapolated from a Gaussian smearing of 0.2 eV. Each energy had a search for lower electronic states. rev-vdW-DF2's also tested for a magnet, and the other methods have spin only where it found one. Wavenumbers are with the slab held still, so by the reduced mass the stretch of a bond to one of its atoms is too low, by up to about half where that atom is much the lighter. Reactants and products are each at their lowest found, and apart, from runs that aren't among those timed here. Free molecules and solids were relaxed in rev-vdW-DF2 too, in cells and meshes of their own, and each method has one cutoff for them and the slab. Atoms count as bonded within 1.22 times the sum of their covalent radii plus 0.1 Å, and hollows of different stacking aren't told apart.", "search": "The learned potential PET-MAD began 36 scans and 80 guesses with the bonds half made, and refined the lowest, which it also tried at 24 other places. Another learned potential climbed from 32 copies of the lowest tops. DFT tried 3 of the lowest paths, and a lower one may exist. Moves between sites and conformers are taken to be faster than the step. One calculator jumped between all these structures, which is the likely cause of any warning on its trajectory's energy.", "known_errors": ["Against 15 barriers of small molecules on Ru, Rh, Ir and NiAl, derived from measurements (three are those of functionals that match molecular beams, one of them RPBE), the mean absolute error was 0.41 eV (46% of the mean size) in rev-vdW-DF2, 0.50 (55%) in r²SCAN+rVV10, 0.35 (39%) in optB88-vdW and 0.16 (18%) in RPBE. On average rev-vdW-DF2 put the 7 from the gas 0.56 eV (77%) too low, the 5 splittings on the surface 0.29 eV (31%) too low and the 3 recombinations 0.28 eV (22%) too high. In rev-vdW-DF2, 29 differences between them of over 0.2 eV (0.87 on average) were 58% off, and 86% had the right sign. So rev-vdW-DF2 missed our pass mark (0.2 eV and 25%, with differences under 50% off and 85% right in sign). RPBE met it. Trends between faces are barely tested. No measured case had a halogen, a precursor or a large ligand, or was on Mo or a silicide.", "A random 162 steps were searched again on PET-MAD alone, about three times as hard and from another seed. In rev-vdW-DF2 its top was over 0.1 eV lower (about 14% of a typical barrier) in 24, and that much higher in 11. Only 10 of the lower ones were converged saddles that lead to the products, and those were at most 0.5 eV lower.", "As a test of the program alone, VASP made r²SCAN+rVV10 single points on the same structures for 1099 steps of smaller fragments without spin. Its barriers differed from our DFT code's by a mean 0.004 eV (0.6% of their mean size), and by at most 0.03."], "outcome": "On the lowest proposed path DFT couldn't converge this step's saddle, so the barrier is only an estimate, which may be too high or too low. The top is no stationary point: DFT relaxed it with its reacting coordinates held where PET-MAD's path was highest, and with springs on any other bond within the adsorbate that was about to part. ", "in_rev-vdW-DF2": {"apart": {"H2O2*": "O to 1 Co", "H*": "H to 3 Co"}, "at_the_top": {"bonds_to_the_slab_Å": {"O1–Co(s)": [1.99]}, "own_bonds_Å": {"O1–O3": 1.48, "O3–H4": 0.98}, "bader_charge_e": -0.43, "bader_charges_e": {"O1": -0.5, "H2": 0.08, "O3": -0.54, "H4": 0.53}, "work_function_eV": {"clean": 5.21, "with_it": 5.59}, "d_band_centre_of_the_bonded_atoms_when_clean_eV": -1.39, "moment_of_the_cell_μB": {"clean": 106.89, "with_it": 106.52}, "largest_move_of_a_slab_atom_Å": 0.05, "wavenumbers_cm-1": "1120i 18i 75 153 180 189 337 596 697 1027 1268 3500", "structure_Å": "O1 0.00 0.00 1.90; H2 -0.56 1.06 1.23; O3 -0.80 -0.57 3.01; H4 -1.18 -1.37 2.58; Co(s) -0.59 -0.36 0.04"}}, "notes": ["OOH* has no energy, as it relaxed to OH* + O*.", "Past the top further bonds part, to give OH* + H* + O*, so the path doesn't end at the equation's products, and any backward rate follows only from detailed balance.", "No barrier was sought between the gas and its adsorbed state."], "run_times": ["a search for a fragment's poses with the learned potential PET-MAD (68 atoms): 395 s on 16 vCPUs (Intel Xeon).", "a search for a step's saddles with the learned potential PET-MAD (68 atoms): 5,014 s on 16 vCPUs (Intel Xeon).", "rev-vdW-DF2 search for a saddle and its ends in our DFT code, with the learned potential PET-MAD choosing the steps, 2 runs (68 atoms): 1,524 to 4,610 s each on 16 vCPUs (AMD EPYC, Intel Xeon).", "rev-vdW-DF2 relaxation of a slab in our DFT code (64 atoms): 82 s on 16 vCPUs (Intel Xeon).", "rev-vdW-DF2 single point on a slab in our DFT code, with a search for lower electronic states, 3 runs (64 to 68 atoms): 138 to 355 s each on 16 vCPUs (Intel Xeon).", "r²SCAN+rVV10 single point on a slab in our DFT code, with a search for lower electronic states, 2 runs (64 to 68 atoms): 241 to 950 s each on 16 vCPUs (AMD EPYC, Intel Xeon).", "optB88-vdW single point on a slab in our DFT code, with a search for lower electronic states, 2 runs (64 to 68 atoms): 130 to 277 s each on 16 vCPUs (AMD EPYC, Intel Xeon).", "RPBE single point on a slab in our DFT code, with a search for lower electronic states, 2 runs (64 to 68 atoms): 124 to 161 s each on 16 vCPUs (AMD EPYC).", "searches for saddles and their ends with a learned potential, and not DFT (68 atoms): 32 s on one shared H100.", "rev-vdW-DF2 force constants of an adsorbate by finite differences in our DFT code (68 atoms): 679 s on 16 vCPUs (Intel Xeon)."]}